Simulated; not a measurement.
{"formula": "Na2LiIrO4", "space_group": "P2/m", "property": "orbital make-up of the electronic states", "method": {"name": "r²SCAN, with Löwdin's projections of the states", "program": "our DFT code", "known_error": "In our tests on 61 crystals, our DFT code and VASP agreed within 0.05 eV on a centre and 1 point on a share nine times in ten, but another choice of orbitals often changes a share by 10 to 60% of itself, and typically moves a centre by 0.1 eV, or by 0.3 for an early metal's d and 0.7 for a metal's p."}, "notes": ["Our DFT code projects the states on free atoms' orbitals, made orthogonal by Löwdin's method, and our own script averages over energy, so counts and shares are approximate.", "A shell's centre is the mean energy of the middle 80% of its filled states, over all its element's atoms, and its marks are the means around their 10% and 90% points. Its count includes its share of the bonds, so a formally empty shell has one too.", "What a shell has below the lowest energy that is counted, as in the 2s bands of N, O and F, is left out, so its count can be short.", "Energies are from the valence-band top, and states are counted down to −12 eV. A shell may have gaps between its marks, so its centre is a mean and needn't be a level. Weight in a distant band can pull a mark far out, and the centre too.", "The shares of the highest filled and the lowest empty state are means over any states that are degenerate with them. Those within 0.3 eV can differ, since a flatter band nearby can outweigh that state.", "The rest of the states lies in shells that aren't named, such as most elements' outer s, or in no orbital, as between the atoms. Most metals' empty p shells aren't projected on, so their neighbours' counts and shares take in part of that weight.", "These states are calculated without spin–orbit coupling, which would split Ir 5d.", "The remaining notes are on the crystal's structure and ground state.", "With spin–orbit coupling a gap in r²SCAN is usually too narrow, so it needn't be nearer the real one than the gap without.", "The magnetic orders were compared without spin–orbit coupling, which is strong on Ir, and can change which is lowest.", "r²SCAN can choose the wrong magnetic order, or give one to a crystal that really has none."], "caution": "The crystal's structure or ground state is in some doubt; see the notes after the results.", "values": {"filled_shells": {"Ir 5d": {"electrons_per_atom": 6.4, "centre_eV": -4.08, "lower_mark_eV": -6.7, "upper_mark_eV": -0.4}, "O 2p": {"electrons_per_atom": 5.0, "centre_eV": -3.39, "lower_mark_eV": -6.2, "upper_mark_eV": -1.2}}, "shares_within_0.3_eV_of_the_valence_band_top_percent": {"O 2p": 54, "Ir 5d": 43, "the rest": 3}, "shares_within_0.3_eV_of_the_conduction_band_bottom_percent": {"Ir 5d": 51, "O 2p": 45, "the rest": 4}, "shares_of_the_highest_filled_state_percent": {"O 2p": 55, "Ir 5d": 43, "the rest": 2}, "shares_of_the_lowest_empty_state_percent": {"O 2p": 50, "Ir 5d": 48, "the rest": 3}}, "structure": {"cell": {"a": 5.176, "b": 3.139, "c": 5.478, "beta": 108.05}, "sites": [["Na", "1a", 0, 0, 0], ["Na", "1e", 0.5, 0.5, 0], ["Li", "1f", 0, 0.5, 0.5], ["Ir", "1g", 0.5, 0, 0.5], ["O", "2m", 0.2659, 0, 0.7076], ["O", "2n", 0.2815, 0.5, 0.301]], "relaxed_in": "r²SCAN", "starting_structure": "a calculated one from the Alexandria database"}, "ground_state": {"method": "r²SCAN", "program": "our DFT code", "energy_above_hull_meV_per_atom": 0, "magnetic_order": "antiferromagnetic"}, "notes_on_the_results": {"notes": ["The remaining notes are on the crystal's structure and ground state.", "Without a U, the gap in r²SCAN of a compound with moments on an open d shell can be several times too narrow.", "By the formula's charges, its Ir has four 5d electrons, and in an octahedron spin–orbit coupling usually leaves such an ion with no moment (J = 0). So the real crystal may well have no moments on Ir, and no order of them. In our tests K₂OsBr₆ and Ba₂YIrO₆ kept their moments even with the coupling, though both are really non-magnetic (Warzanowski et al., doi:10.1103/PhysRevB.108.125120, 2023; and Hammerath et al., arXiv:1707.06027, 2017)."]}, "run_times": {"this_property": ["Our DFT code, r²SCAN single point with density of states (16 atoms, 180 k-points, 1,134-point k-mesh for the density of states, spin-polarised): 27 s on 16 vCPUs (AMD EPYC)."]}}